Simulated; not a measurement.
{"formula": "Ti6ON5", "space_group": "C2/m", "property": "Bader charges", "method": {"name": "r²SCAN, with Bader's analysis of the density", "program": "our DFT code", "known_error": "In our tests on over 100 crystals, our DFT code's and VASP's mean charges of an element differed by 0.01 e in the median, and by about 0.3 e at most, in perchlorates, where our DFT code's match a calculation with all the electrons."}, "notes": ["A Bader charge is not an oxidation state: in a salt it's usually smaller, and in an alloy it also counts how the atoms share the space.", "Our own script averages the atoms' charges, and gives any maximum of the density on a bond between two like atoms of a non-metal or metalloid to those atoms.", "Electrons between the atoms, as in an electride, count as an atom's unless the density has a maximum there."], "structure": {"cell": {"a": 5.196, "b": 9.009, "c": 5.193, "beta": 109.44}, "sites": [["Ti", "4i", 0.2597, 0, 0.7338], ["Ti", "8j", 0.2391, 0.3261, 0.743], ["O", "2a", 0, 0, 0], ["N", "2d", 0, 0.5, 0.5], ["N", "4g", 0, 0.3343, 0], ["N", "4h", 0, 0.1641, 0.5]], "relaxed_in": "r²SCAN", "starting_structure": "a calculated one from the Alexandria database"}, "values": {"mean_charges_e": {"Ti": 1.79, "O": -1.47, "N": -1.86}, "mean_basin_volumes_Å3": {"Ti": 7.9, "O": 11.0, "N": 11.3}}, "ground_state": {"method": "r²SCAN", "program": "our DFT code", "energy_above_hull_meV_per_atom": 3, "magnetic_order": "none"}, "run_times": {"this_property": ["Our DFT code, r²SCAN single point with Bader charges (12 atoms, 900 k-points): 16 s on 16 vCPUs (AMD EPYC)."]}}